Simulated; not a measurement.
{"formula": "Ba2LaInSe4", "space_group": "P2/m", "property": "electronic permittivity and Born charges", "method": {"name": "HSE06 perturbation theory, with the ions held, on the structure from r²SCAN+rVV10", "program": "dft", "known_error": "In our tests of HSE06 on 19 crystals without moments, the electronic permittivity was typically 2% from the measured one, and at worst 35% too low."}, "notes": ["The indices and the reflectance, at normal incidence, hold well below the gap and above the vibrations, and the polarisability is by Clausius and Mossotti's relation. A single permittivity is a mean over directions, and the single index and the reflectance follow from the mean electronic permittivity. The principal indices are listed lowest first, and the birefringence is their spread.", "Tensors have x along a and y in the plane of a and b, and a Born tensor is that of the atom at its site's listed position, with a row for each direction of the field. An element's sites are numbered in the structure's order.", "The structure's stability wasn't tested in HSE06."], "caution": "Some of these results are doubtful; see the notes after them.", "structure": {"cell": {"a": 7.658, "b": 4.544, "c": 8.048, "beta": 108.99}, "sites": [["Ba", "1a", 0, 0, 0], ["Ba", "1f", 0, 0.5, 0.5], ["La", "1e", 0.5, 0.5, 0], ["In", "1g", 0.5, 0, 0.5], ["Se", "2m", 0.2703, 0, 0.7685], ["Se", "2n", 0.264, 0.5, 0.2341]], "relaxed_in": "r²SCAN+rVV10", "starting_structure": "a calculated one from the Alexandria database"}, "values": {"electronic_permittivity": 6.45, "refractive_index": 2.54, "principal_refractive_indices": [2.441, 2.524, 2.651], "birefringence": 0.21, "reflectance_below_the_gap": 0.189, "electronic_polarisability_Å3_per_formula_unit": 40.8, "electronic_permittivity_tensor": [[6.09, 0, -0.34], [0, 6.37, 0], [-0.34, 0, 6.9]], "born_charges_e": [{"site": "Ba1", "mean": 2.47, "tensor": [[2.99, 0, 0.37], [0, 2.39, 0], [0.31, 0, 2.05]]}, {"site": "Ba2", "mean": 2.92, "tensor": [[3.23, 0, 0.07], [0, 2.5, 0], [0.05, 0, 3.05]]}, {"site": "La", "mean": 3.73, "tensor": [[3.36, 0, -0.6], [0, 4.09, 0], [-0.86, 0, 3.75]]}, {"site": "In", "mean": 2.09, "tensor": [[1.22, 0, -0.25], [0, 2.2, 0], [-0.14, 0, 2.85]]}, {"site": "Se1", "mean": -2.71, "tensor": [[-2.36, 0, -0.01], [0, -3.01, 0], [-0.36, 0, -2.76]]}, {"site": "Se2", "mean": -2.9, "tensor": [[-3.04, 0, 0.22], [0, -2.58, 0], [0.69, 0, -3.09]]}]}, "ground_state": {"method": "r²SCAN+rVV10", "program": "dft", "energy_above_hull_meV_per_atom": 115, "magnetic_order": "none"}, "notes_on_the_results": {"notes": ["Where the gap without exact exchange is narrow or closed, as it is here, HSE06's electronic permittivity can be far off.", "The remaining notes are on the crystal's structure and ground state.", "In r²SCAN+rVV10, a gap as narrow as this crystal's is often half the real one, or less."]}, "run_times": {"this_property": ["HSE06 single point (8 atoms, 32 k-points): 9 s on 16 vCPUs (AMD EPYC).", "HSE06 DFPT permittivity and Born charges with their ground state (8 atoms, 32 k-points, 256-point k-mesh for the field's response in a reduced basis, 480-point k-mesh for the sum of the electric susceptibility, 12-point k-mesh for the exact exchange in that response): 43 min on 32 vCPUs (Intel Xeon).", "Together these used 23 vCPU-hours."]}}